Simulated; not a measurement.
{"formula": "Tl2Ag5F12", "space_group": "P-1", "property": "orbital make-up of the electronic states", "method": {"name": "r²SCAN, with Löwdin's projections of the states", "program": "our DFT code", "known_error": "In our tests on 61 crystals, our DFT code and VASP agreed within 0.05 eV on a centre and 1 point on a share nine times in ten, but another choice of orbitals often changes a share by 10 to 60% of itself, and typically moves a centre by 0.1 eV, or by 0.3 for an early metal's d and 0.7 for a metal's p."}, "notes": ["Our DFT code projects the states on free atoms' orbitals, made orthogonal by Löwdin's method, and our own script averages over energy, so counts and shares are approximate.", "A shell's centre is the mean energy of the middle 80% of its filled states, over all its element's atoms, and its marks are the means around their 10% and 90% points. Its count includes its share of the bonds, so a formally empty shell has one too.", "What a shell has below the lowest energy that is counted, as in the 2s bands of N, O and F, is left out, so its count can be short.", "Energies are from the valence-band top, and states are counted down to −12 eV, or −17 for Tl 6s. A shell may have gaps between its marks, so its centre is a mean and needn't be a level. Weight in a distant band can pull a mark far out, and the centre too.", "The shares of the highest filled and the lowest empty state are means over any states that are degenerate with them. Those within 0.3 eV can differ, since a flatter band nearby can outweigh that state.", "The rest of the states lies in shells that aren't named, such as most elements' outer s, or in no orbital, as between the atoms. Most metals' empty p shells aren't projected on, so their neighbours' counts and shares take in part of that weight.", "These states are calculated without spin–orbit coupling, which would split Tl 6p.", "The remaining notes are on the crystal's structure and ground state.", "r²SCAN can choose the wrong magnetic order, or give one to a crystal that really has none."], "caution": "The crystal's structure or ground state is in some doubt; see the notes after the results.", "structure": {"cell": {"a": 5.49, "b": 5.591, "c": 9.699, "alpha": 99.87, "beta": 99.35, "gamma": 101.56}, "sites": [["Tl", "2i", 0.2746, 0.1856, 0.4617], ["Ag", "1a", 0, 0, 0], ["Ag", "2i", 0.1939, 0.5961, 0.2008], ["Ag", "2i", 0.3777, 0.6728, 0.8574], ["F", "2i", 0.0271, 0.791, 0.4127], ["F", "2i", 0.0355, 0.2254, 0.2733], ["F", "2i", 0.2061, 0.3438, 0.9649], ["F", "2i", 0.3345, 0.9087, 0.0806], ["F", "2i", 0.4459, 0.5485, 0.6246], ["F", "2i", 0.4849, 0.0559, 0.6359]], "relaxed_in": "r²SCAN", "starting_structure": "a calculated one from the Alexandria database"}, "values": {"filled_shells": {"Tl 6s": {"electrons_per_atom": 0.7, "centre_eV": -6.82, "lower_mark_eV": -7.3, "upper_mark_eV": -4.9}, "Tl 6p": {"electrons_per_atom": 0.5, "centre_eV": -4.75, "lower_mark_eV": -5.3, "upper_mark_eV": -3.2}, "Ag 4d": {"electrons_per_atom": 9.8, "centre_eV": -1.36, "lower_mark_eV": -4.0, "upper_mark_eV": -0.4}, "F 2p": {"electrons_per_atom": 5.6, "centre_eV": -3.86, "lower_mark_eV": -5.6, "upper_mark_eV": -2.0}}, "shares_within_0.3_eV_of_the_valence_band_top_percent": {"Ag 4d": 74, "F 2p": 24, "the rest": 1}, "shares_within_0.3_eV_of_the_conduction_band_bottom_percent": {"Ag 4d": 52, "F 2p": 36, "Tl 6s": 5, "the rest": 8}, "shares_of_the_highest_filled_state_percent": {"Ag 4d": 74, "F 2p": 25, "the rest": 1}, "shares_of_the_lowest_empty_state_percent": {"Tl 6s": 36, "F 2p": 17, "Ag 4d": 9, "the rest": 38}}, "ground_state": {"method": "r²SCAN", "program": "our DFT code", "energy_above_hull_meV_per_atom": 39, "magnetic_order": "antiferromagnetic", "kind_of_order_is_decided_in_this_method": false}, "notes_on_the_results": {"notes": ["The remaining notes are on the crystal's structure and ground state.", "The crystal's relaxation began in space group C2/m with 19 atoms in the primitive cell, and didn't keep that symmetry.", "The magnetic order is undecided, since the lowest states are too close to rank with confidence.", "The ground state's band edges weren't searched for again with spin–orbit coupling, so its gap with that may be too wide.", "Without a U, the gap in r²SCAN of a compound with moments on an open d shell can be several times too narrow."]}, "run_times": {"this_property": ["Our DFT code, r²SCAN single point with density of states (38 atoms, 54 k-points, 396-point k-mesh for the density of states, spin-polarised): 9.8 min on 16 vCPUs (Intel Xeon)."]}}